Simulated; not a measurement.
{"formula": "CdF2", "space_group": "Fm-3m", "property": "the optical frequencies, with the atoms that move in each", "method": {"name": "lattice dynamics at Γ, starting from the crystal as relaxed in OFR2", "program": "VASP 6.6.1", "run_in": "OFR2", "as_run": ["VASP calculated the vibrations at Γ from displacements in OFR2, for the relaxed crystal."], "in_general": "The harmonic frequencies at the zone centre of the primitive cell are calculated in the ground state's own method and magnetic order, for a metal or an insulator. They leave out the longitudinal shift, anharmonicity and the rest of the zone, so they can't show that a crystal is stable. Against 15 or more crystals' measurements, r²SCAN's and HSE06's highest frequency was typically 2 or 3% off, more if soft. Our DFT code gives the force constants, or VASP the forces on displaced atoms, from which our own scripts take them. The scripts impose the crystal's symmetry and the acoustic sum rule, and find the modes."}, "notes": ["VASP calculated the vibrations at Γ from displacements in OFR2, for the relaxed crystal."], "values": {"lowest_optical_vibration_at_Γ_in_cm⁻¹": 222, "highest_vibration_at_Γ_without_the_longitudinal_shift_in_cm⁻¹": 307}, "structure": {"cell": {"a": 5.368}, "sites": [["Cd", "4a", 0, 0, 0], ["F", "8c", 0.25, 0.25, 0.25]], "relaxed_in": "OFR2", "starting_structure": "a measured one from the Crystallography Open Database"}, "notes_on_the_results": {"notes": ["Optical vibrations at Γ in cm⁻¹, each with the element that has the largest share of its kinetic energy: 222 (×3, 75% F), 307 (×3, 100% F). In a polar crystal these are the transverse frequencies.", "Each element's frequency in cm⁻¹, if one of its atoms moved in every primitive cell, all in step, with the other atoms held, as a root mean square over sites and directions: Cd 112 and F 256. That leaves out the forces between an atom and its own copies, the nearest 3.8 Å away, so an atom that moved alone could be far faster. The root mean square of all the frequencies at Γ, with the three acoustic ones as zero, is 219 cm⁻¹."]}, "run_times": {"this_calculation": ["VASP, OFR2 forces in one displaced cell for Γ phonons, 4 runs (3 atoms, 6×6×6 k-mesh): 25 s to 1.8 min each on 16 vCPUs, summing to 3.1 min."]}}